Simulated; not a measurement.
{"formula": "Ca2LaSi6", "space_group": "P6/mmm", "property": "electric field gradients and quadrupole couplings", "method": {"name": "r²SCAN", "program": "dft", "known_error": "In our tests on 74 crystals, 83 quadrupole couplings of various elements lay typically 10% from the measured ones, and within 25% four times in five, though small ones can be far off."}, "notes": ["The gradients are for atoms at rest. Vzz is the tensor's principal value of largest size. A coupling is the size of eQVzz/h, for the isotope's tabulated quadrupole moment Q (Stone, IAEA, INDC(NDS)-0833, 2021)."], "caution": "Some of these results are doubtful; see the notes after them.", "structure": {"cell": {"a": 7.073, "c": 4.348}, "sites": [["Ca", "2c", "1/3", "2/3", 0], ["La", "1a", 0, 0, 0], ["Si", "6k", 0.3343, 0, 0.5]], "relaxed_in": "r²SCAN", "starting_structure": "a calculated one from the Alexandria database"}, "values": {"sites": {"Ca": {"Vzz_1e21_V_per_m2": -0.13, "asymmetry": 0.0, "isotope": "43Ca", "quadrupole_coupling_size_MHz": 0.129, "highest_NQR_line_MHz": 0.028}, "La": {"Vzz_1e21_V_per_m2": 1.43, "asymmetry": 0.0, "Vzz_axis": "along c", "isotope": "139La", "quadrupole_coupling_size_MHz": 7.1, "highest_NQR_line_MHz": 1.52}, "Si": {"Vzz_1e21_V_per_m2": -2.49, "asymmetry": 0.28}}}, "ground_state": {"method": "r²SCAN", "program": "dft", "energy_above_hull_meV_per_atom": 72, "magnetic_order": "none"}, "notes_on_the_results": {"notes": ["At Ca and Si, a coarser mesh of k-points may change the gradient by up to a quarter, or by 0.04 × 10²¹ V/m² where it is small."]}, "run_times": {"this_property": ["r²SCAN single point with electric field gradients (9 atoms, 2,736 k-points): 9 s on 16 vCPUs (AMD EPYC).", "r²SCAN single point with electric field gradients (9 atoms, 1,215 k-points): 18 s on 4 vCPUs (AMD EPYC).", "Together these used 3.6 vCPU-minutes."]}}